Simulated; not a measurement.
{"formula": "YMg2Au2Zn2", "space_group": "R-3m", "property": "relaxed structure and formation energy", "method": {"name": "r²SCAN", "program": "our DFT code", "known_error": "On alloys and other crystals with few anions or none in our tests, it missed measured formation enthalpies by 0.05 eV per atom and volumes by 1.5% on average. Its competing phases and elements may have used any of our builds. Put on one zero, their energies agreed within 0.13 meV per atom in nine of ten, but about one magnetic run in fifty ended in another state."}, "notes": ["A learned potential took the relaxation's first steps, and DFT finished it. No distortion of lower symmetry was looked for, except any that an order of spins or orbitals brings, so the crystal may be unstable against one.", "The values with spin–orbit coupling rest on a further run, with no atom moved. All the others leave it out. In our tests on six compounds, our DFT code and VASP differed by 0.01 eV per atom on average in the coupling's effect on the formation energy.", "The hull is built from a list of measured and predicted phases of these elements, in the same method. Most of those were relaxed by a learned potential and then loosely by DFT, which in a few left the potential's cell as it was.", "In our tests the cohesive energies of 22 transition metals missed by 0.4 eV per atom on average, and a compound carries its elements' errors in proportion.", "The states at the Fermi level are averaged over about 0.1 eV.", "The formation energy is relative to hcp Y (ferromagnetic in r²SCAN, unlike the real metal; the moments lower that metal by about 40 meV per Y atom), hcp Mg, fcc Au and hcp Zn.", "Our list of phases has no other structure of this formula, so none was compared."], "structure": {"cell": {"a": 4.491, "c": 23.519}, "sites": [["Y", "3a", 0, 0, 0], ["Mg", "6c", 0, 0, 0.1335], ["Au", "6c", 0, 0, 0.2528], ["Zn", "6c", 0, 0, 0.408]], "relaxed_in": "r²SCAN", "before_relaxation": {"source": "a calculated one from the Alexandria database", "space_group": "R-3m", "cell": {"a": 4.545, "c": 23.549}, "sites": [["Y", "3a", 0, 0, 0], ["Mg", "6c", 0, 0, 0.134], ["Au", "6c", 0, 0, 0.2542], ["Zn", "6c", 0, 0, 0.4065]]}}, "values": {"formation_energy_eV_per_atom": -0.529, "energy_above_hull_meV_per_atom": 40, "cohesive_energy_eV_per_atom": 3.01, "band_gap_eV": 0.0, "states_at_fermi_level_per_eV_per_atom": 0.45, "unenhanced_sommerfeld_coefficient_mJ_per_K2_per_mol_of_atoms": 1.06, "density_g_per_cm3": 8.03, "volume_Å3_per_atom": 19.56, "magnetic_order": "none", "formation_energy_with_spin_orbit_eV_per_atom": -0.555, "band_gap_with_spin_orbit_eV": 0.0, "states_at_fermi_level_with_spin_orbit_per_eV_per_atom": 0.43, "dimensions_of_bonding": 3, "is_polar": false, "nearest_neighbours_Å": {"Au–Zn": 2.6, "Mg–Au": 2.81, "Y–Zn": 3.13}, "neighbours": {"Y": "6 Zn at 3.13 Å, 2 Mg at 3.14 Å and 6 Au at 3.21 Å", "Mg": "4 Au (1 at 2.81 and 3 at 2.88 Å), 3 Zn at 2.94 Å, 3 Mg at 3.03 Å and 1 Y at 3.14 Å", "Au": "3 Zn at 2.60 Å, 4 Mg (1 at 2.81 and 3 at 2.88 Å) and 3 Y at 3.21 Å", "Zn": "3 Au at 2.60 Å, 3 Mg at 2.94 Å and 3 Y at 3.13 Å"}, "lowest_mixture_of_other_formulas": [{"formula": "Mg5Au3", "space_group": "I4/mcm", "share_of_atoms": 0.457, "formation_energy_eV_per_atom": -0.542, "structure_is_from": "Alexandria"}, {"formula": "YAuZn", "space_group": "Pnma", "share_of_atoms": 0.343, "formation_energy_eV_per_atom": -0.749, "structure_is_by_analogy": true}, {"formula": "Y3Zn22", "space_group": "I4_1/amd", "share_of_atoms": 0.102, "formation_energy_eV_per_atom": -0.3, "structure_is_by_analogy": true}, {"formula": "YZn5", "space_group": "P6/mmm", "share_of_atoms": 0.098, "formation_energy_eV_per_atom": -0.345, "structure_is_from": "the Materials Project"}], "energy_above_that_mixture_meV_per_atom": 40}, "notes_on_the_results": {"notes": ["No lower state came from starting with parallel spins."]}, "run_times": {"relaxation_and_ground_state": ["The learned potential PET-MAD, first guess at the structure, which DFT may not use (7 atoms): 14 s on 4 vCPUs (AMD EPYC).", "Our DFT code, r²SCAN single point, 5 runs (7 atoms): from 7 s (64 k-points, spin-polarised) to 14 s (784 k-points) on 4 vCPUs (AMD EPYC), summing to 47 s.", "Our DFT code, r²SCAN relaxation (7 atoms, 338 k-points, 6 steps): 21 s on 4 vCPUs (AMD EPYC).", "Our DFT code, r²SCAN relaxation (7 atoms, 784 k-points, 5 steps): 10 s on 16 vCPUs (Intel Xeon).", "Our DFT code, r²SCAN single point with band energies (7 atoms, 392 k-points, bands at 180 k-points): 22 s on 4 vCPUs (AMD EPYC).", "Our DFT code, r²SCAN single point with density of states (7 atoms, 196 k-points, 1,568-point k-mesh for the density of states): 12 s on 4 vCPUs (AMD EPYC).", "Our DFT code, r²SCAN+SOC single point with density of states (7 atoms, 196 k-points, 1,568-point k-mesh for the density of states): 19 s on 16 vCPUs (AMD EPYC).", "Together these used 15 vCPU-minutes."]}}